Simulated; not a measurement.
{"material": "ZrO2 with Si on 6.25% of the cation sites, as a (001) film at +3% biaxial strain", "series": ["Fluorite oxides with 2 Si on cation sites, in a cell of 32 formula units, as a (001) film at +3% strain: the host changes", "ZrO2 with 2 Si on cation sites, in a cell of 32 formula units, as a (001) film: the strain changes", "ZrO2 with 2 X on cation sites, in a cell of 32 formula units, as a (001) film at +3% strain: the element X changes"], "method": "Plane-wave PAW DFT in our DFT code, with static nuclei, in a neutral periodic cell of 32 formula units, Zr30Si2O64. Structures were searched with the learned potential PET-MAD, which also proposed the steps, and relaxed on r²SCAN+rVV10's forces at the k-point (¼, ¼, ¼). Values in r²SCAN, PBEsol and LDA are each relaxed again in that functional, on its own lattice, and HSE06's are single points on the r²SCAN+rVV10 structures. Energies, gaps and charges are taken on four k-points that include Γ, after a search for lower electronic states, which also tries spin in the main method, and in the others if the gap is narrow. A gap is between the last filled and the first empty level there, a defect's included. The smooth cutoff is centred at 570 eV, or 510 eV in HSE06. The film is a bulk cell with no surfaces, whose plane is held at this strain from the same composition's stress-free polar phase (positive is tensile). It can stretch and shear out of that plane. The polar phase's long axis is a, its polar and spacer layers alternate along b, and its polar axis is c. Space groups are those of the pure oxides. Each phase was tested for a plateau by relaxing its atoms further, towards 0.001 eV/Å, and then its cell if they moved, and any fall of over 0.5 meV per formula unit was kept. The cations are in one fixed quasi-random arrangement. Coordinations are Hoppe's effective ones, with their weighted bond lengths. The search for the tetragonal phase leans against forms in which Hf and Zr lose their eighth bond, and of two searches for a sevenfold phase, one that keeps it whole is preferred to one that half collapses. Each rival phase is clamped to the same plane, in the lowest of the orientations that fit it best. The polar phase has the film's named orientation, and is listed again in its own lowest one, which is the fair match for its rivals. Lattices are in the first one's axes. The orientations that are tried follow the pure phase's shape and symmetry, so with dopants or vacancies an untried one can lie lower. The other methods keep the main one's orientations, which needn't be their lowest, as the functionals differ in how far they favour a denser one. A phase that wasn't found may last in an orientation that fits less well. Two cells' levels are lined up by the mean electrostatic potential at their O atoms. There is no vibrational, surface or interface energy.", "known_errors": ["The checks against measurements give mean differences, for r²SCAN+rVV10 unless another method is named. Our marks were set beforehand. A value's is in brackets, and changes between compositions or stresses have to be within 50% of their size, with 80% going the right way.", "The polar phase's lattice constants, against measured ones of HfO2 with Ce, Y or Zr and of ZrO2: 0.6% off on 16 values (mark 1%). This met our marks.", "The HSE06 gap, against a film of Hf0.5Zr0.5O2: 6% too high on 1 value (mark 10%). This met our marks.", "The tetragonal phase's energy over the monoclinic's at 0 K, against the heats of that change in hot HfO2 and ZrO2: 28% too high on 2 values (mark 30%); the change is 98% off. This missed our marks.", "Whether the dopants with which one lab found a high remanent polarisation (Y, La, Sr, Ba, Nd, Sm and Er) favour polar over monoclinic HfO2, at 6.25%, more than those with a low one (Al, Ga, In, Mg, Co and Ni): 42 of 42 pairs go the right way. This met our marks. The order within either group wasn't tested.", "Which way HfO2's phases move with more Y, Sr, Ba, Mg or Ce, against experiment: 5 of 6 go the right way. This met our marks. The wrong one is Mg's.", "Other dopants weren't checked, nor the effects of vacancies or strain.", "VASP's r²SCAN+rVV10 differs by 6% on 23 energies (of 36 meV per formula unit on average).", "In undoped crystals, on 33 energies (of 47 meV per formula unit on average), the differences from the RPA are 6% for r²SCAN+rVV10, 33% for r²SCAN, 13% for PBEsol, 35% for LDA and 50% for HSE06.", "A doped cell's stress-free phases are searched twice, the second time harder. So a lower form may remain.", "Another quasi-random arrangement of the dopants changed 84 energies between phases by 24% on average, and 28 meV per formula unit at most."], "doubts": ["Some of these results are doubtful; see the notes after them."], "energy_over_the_monoclinic_phase_meV_per_formula_unit": {"antipolar orthorhombic (Pbca)": {"r²SCAN+rVV10": 109.7, "r²SCAN": 132.2, "PBEsol": 123.8, "LDA": 108.6, "HSE06": 150.7, "methods_agree_on_the_sign": "yes"}, "best-oriented polar": {"r²SCAN+rVV10": 55.8, "PBEsol": 72.0, "LDA": 70.5, "HSE06": 70.8, "methods_agree_on_the_sign": "yes among these, but there is no value in r²SCAN"}}, "lowest_of_these": {"r²SCAN+rVV10": "monoclinic", "r²SCAN": "monoclinic", "PBEsol": "monoclinic", "LDA": "monoclinic", "HSE06": "monoclinic"}, "phases": {"polar orthorhombic (Pca2₁)": {"search": "PET-MAD relaxed 1 start, of which 0 kept this phase, and r²SCAN+rVV10 refined 1.", "not_found": "In r²SCAN+rVV10 it relaxed to a structure nearer to the monoclinic phase. It ended 0.21 Å rms from the pure monoclinic phase, with 0 atoms over 0.7 Å from its sites, and 27% of the way to the Pbcn phase. That end lies at +5.5 meV per formula unit from the monoclinic phase."}, "monoclinic (P2₁/c)": {"search": "PET-MAD relaxed 18 starts, of which 18 kept this phase, and r²SCAN+rVV10 refined 3.", "r²SCAN+rVV10": {"a_b_c_A": [5.465, 5.2, 5.118], "angles_deg": [90.0, 100.2, 90.0], "volume_per_cation_site_A3": 35.78, "by_element": {"Si": {"coordination": 4.0, "bond_A": 1.669, "bader_charge_e": 3.29}, "Zr": {"coordination": 6.4, "bond_A": 2.14, "bader_charge_e": 2.68}, "O": {"coordination": 3.0, "bond_A": 2.085, "bader_charge_e": -1.36}}, "mean_stress_in_the_plane_GPa": 5.4}, "r²SCAN": {"a_b_c_A": [5.488, 5.211, 5.133], "angles_deg": [90.0, 100.3, 90.0]}, "PBEsol": {"a_b_c_A": [5.449, 5.189, 5.111], "angles_deg": [90.0, 100.6, 90.0]}, "LDA": {"a_b_c_A": [5.394, 5.154, 5.069], "angles_deg": [90.0, 100.5, 90.0]}, "gap_eV": {"r²SCAN+rVV10": 4.17, "r²SCAN": 4.17, "PBEsol": 3.62, "LDA": 3.61, "HSE06": 5.28}}, "antipolar orthorhombic (Pbca)": {"search": "PET-MAD relaxed 17 starts, of which 17 kept this phase, and r²SCAN+rVV10 refined 1.", "r²SCAN+rVV10": {"a_b_c_A": [5.465, 5.2, 4.894], "volume_per_cation_site_A3": 34.77, "by_element": {"Si": {"coordination": 3.9, "bond_A": 1.674, "bader_charge_e": 3.27}, "Zr": {"coordination": 6.6, "bond_A": 2.163, "bader_charge_e": 2.69}, "O": {"coordination": 3.0, "bond_A": 2.099, "bader_charge_e": -1.36}}, "mean_stress_in_the_plane_GPa": 10.3}, "r²SCAN": {"a_b_c_A": [5.488, 5.211, 4.909]}, "PBEsol": {"a_b_c_A": [5.449, 5.189, 4.884]}, "LDA": {"a_b_c_A": [5.394, 5.154, 4.843]}, "gap_eV": {"r²SCAN+rVV10": 3.97, "r²SCAN": 3.98, "PBEsol": 3.46, "LDA": 3.45, "HSE06": 5.09}}, "tetragonal (P4₂/nmc)": {"search": "PET-MAD relaxed 1 start, of which 0 kept this phase, and r²SCAN+rVV10 refined 1.", "not_found": "In r²SCAN+rVV10 it relaxed to a structure nearer to the monoclinic phase. It ended 0.30 Å rms from the pure monoclinic phase, with 2 atoms over 0.7 Å from its sites, and 42% of the way to the tetragonal phase. That end lies at +18.2 meV per formula unit from the monoclinic phase."}, "best-oriented polar": {"search": "PET-MAD relaxed 2 starts, of which 0 kept this phase, and r²SCAN+rVV10 refined 1.", "r²SCAN+rVV10": {"a_b_c_A": [5.465, 5.2, 4.973], "angles_deg": [89.4, 90.8, 90.0], "volume_per_cation_site_A3": 35.33, "by_element": {"Si": {"coordination": 4.5, "bond_A": 1.712, "bader_charge_e": 3.3}, "Zr": {"coordination": 6.0, "bond_A": 2.127, "bader_charge_e": 2.69}, "O": {"coordination": 2.8, "bond_A": 2.077, "bader_charge_e": -1.36}}, "mean_stress_in_the_plane_GPa": 6.4}, "PBEsol": {"a_b_c_A": [5.449, 5.189, 4.955], "angles_deg": [89.6, 90.5, 90.0]}, "LDA": {"a_b_c_A": [5.394, 5.154, 4.906], "angles_deg": [89.8, 90.4, 90.0]}, "gap_eV": {"r²SCAN+rVV10": 4.42, "PBEsol": 3.84, "LDA": 3.76, "HSE06": 5.56}}, "non-polar orthorhombic (Pbcn)": {"not_found": "It wasn't found without stress, so it wasn't tried as a film."}}, "r²SCAN+rVV10_structure_of_the_polar_start's_end": {"cell_A": [[10.93, 0.0, 0.0], [0.0, 10.4, 0.0], [-1.62, -0.115, 10.003]], "fractional_positions": {"Si": "0.0284 0.0324 0.0264; 0.2201 0.4702 0.2519", "Zr": "0.0207 0.0286 0.5031; 0.9885 0.2741 0.2704; 0.9762 0.2696 0.7833; 0.0166 0.5278 0.0034; 0.0163 0.5299 0.5070; 0.9783 0.7821 0.2761; 0.9867 0.7863 0.7878; 0.2319 0.9747 0.2749; 0.2323 0.9727 0.7713; 0.2600 0.2284 0.0079; 0.2723 0.2329 0.4950; 0.2278 0.4739 0.7752; 0.2702 0.7204 0.0021; 0.2619 0.7162 0.4905; 0.5130 0.0219 0.0022; 0.5166 0.0185 0.5018; 0.4863 0.2710 0.2769; 0.4775 0.2716 0.7751; 0.5172 0.5184 0.9987; 0.5148 0.5116 0.4989; 0.4857 0.7715 0.2726; 0.4808 0.7696 0.7679; 0.7313 0.9841 0.2796; 0.7337 0.9910 0.7794; 0.7622 0.2315 0.0014; 0.7710 0.2310 0.5032; 0.7355 0.4807 0.2761; 0.7319 0.4840 0.7764; 0.7628 0.7310 0.0057; 0.7677 0.7329 0.5104", "O": "0.1798 0.0920 0.1113; 0.1110 0.1364 0.3663; 0.1896 0.1012 0.6128; 0.0822 0.1152 0.8902; 0.0687 0.4105 0.1670; 0.1663 0.3873 0.3880; 0.0589 0.4013 0.6654; 0.1375 0.3662 0.9120; 0.1975 0.5821 0.1218; 0.0946 0.6406 0.3711; 0.1898 0.5954 0.6135; 0.1096 0.6249 0.8722; 0.0510 0.9205 0.1564; 0.1389 0.8777 0.4061; 0.0587 0.9072 0.6648; 0.1539 0.8619 0.9071; 0.4310 0.1535 0.1131; 0.3598 0.1108 0.3646; 0.4371 0.1465 0.6157; 0.3450 0.1227 0.8693; 0.3023 0.3537 0.1852; 0.4196 0.3460 0.4355; 0.3098 0.3473 0.6650; 0.3862 0.3744 0.9170; 0.4439 0.6540 0.1084; 0.3281 0.5731 0.3557; 0.4370 0.6520 0.5970; 0.3594 0.6179 0.8615; 0.3065 0.8408 0.1658; 0.3902 0.8625 0.4115; 0.3067 0.8405 0.6608; 0.3965 0.8747 0.9092; 0.6877 0.0992 0.1119; 0.6098 0.1276 0.3642; 0.6878 0.0972 0.6062; 0.5968 0.1274 0.8671; 0.5608 0.4034 0.1663; 0.6517 0.3752 0.4112; 0.5606 0.4054 0.6720; 0.6387 0.3749 0.9141; 0.6913 0.5960 0.1097; 0.6004 0.6257 0.3640; 0.6888 0.5986 0.6113; 0.6071 0.6289 0.8640; 0.5572 0.9065 0.1685; 0.6414 0.8736 0.4142; 0.5597 0.9040 0.6669; 0.6481 0.8769 0.9143; 0.9462 0.1489 0.0931; 0.8623 0.1282 0.3613; 0.9387 0.1552 0.6133; 0.8289 0.1565 0.8428; 0.8175 0.3490 0.1651; 0.9035 0.3799 0.4090; 0.8114 0.3561 0.6625; 0.8887 0.3917 0.9136; 0.9420 0.6618 0.1124; 0.8520 0.6279 0.3690; 0.9418 0.6621 0.6174; 0.8583 0.6400 0.8668; 0.8046 0.8485 0.1698; 0.8891 0.8847 0.4168; 0.8116 0.8506 0.6813; 0.9203 0.9294 0.9226"}}, "notes_on_the_results": {"doubts": ["The cell that is listed as the best-oriented polar phase is strongly distorted, and lies 37% of the way to the tetragonal phase.", "In r²SCAN, the best-oriented polar phase relaxed to a structure nearer to the tetragonal phase. It ended 0.42 Å rms from the pure tetragonal phase, with 3 atoms over 0.7 Å from its sites, and 31% of the way to the monoclinic phase."]}, "run_times": ["one phase's search with PET-MAD, and its r²SCAN+rVV10 relaxations in our DFT code, 10 runs (96 atoms): 186 to 573 s each on 4 vCPUs (AMD EPYC).", "tighter r²SCAN+rVV10 relaxations of the phases in our DFT code, 4 runs (96 atoms): 56 to 234 s each on 8 vCPUs (AMD EPYC, Intel Xeon).", "one phase's r²SCAN+rVV10 relaxations in our DFT code as a clamped film, with starts and steps from PET-MAD, 5 runs (96 atoms): 228 to 490 s each on 8 vCPUs (Intel Xeon).", "r²SCAN+rVV10 single points in our DFT code, with a search for lower electronic states and Bader charges (96 atoms): 1,271 s on 8 vCPUs (Intel Xeon).", "the phases, bands and saddle relaxed again in r²SCAN, in our DFT code, with steps from PET-MAD (96 atoms): 650 s on 8 vCPUs (Intel Xeon).", "tighter r²SCAN relaxations of the phases in our DFT code (96 atoms): 107 s on 8 vCPUs (Intel Xeon).", "r²SCAN single points in our DFT code, with a search for lower electronic states (96 atoms): 266 s on 8 vCPUs (Intel Xeon).", "the phases, bands and saddle relaxed again in PBEsol, in our DFT code, with steps from PET-MAD (96 atoms): 253 s on 8 vCPUs (Intel Xeon).", "tighter PBEsol relaxations of the phases in our DFT code (96 atoms): 99 s on 8 vCPUs (AMD EPYC).", "PBEsol single points in our DFT code, with a search for lower electronic states (96 atoms): 44 s on 8 vCPUs (AMD EPYC).", "the phases, bands and saddle relaxed again in LDA, in our DFT code, with steps from PET-MAD (96 atoms): 272 s on 8 vCPUs (Intel Xeon).", "tighter LDA relaxations of the phases in our DFT code (96 atoms): 262 s on 8 vCPUs (Intel Xeon).", "LDA single points in our DFT code, with a search for lower electronic states (96 atoms): 133 s on 8 vCPUs (Intel Xeon).", "HSE06 single points in our DFT code, with a search for lower electronic states (96 atoms): 787 s on 16 vCPUs (Intel Xeon)."]}